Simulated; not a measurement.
{"formula": "Y3Co2Si7", "space_group": "Amm2", "property": "plasma frequency and Fermi velocity", "method": {"name": "r²SCAN", "program": "The DFT code and BoltzTraP2 26.3.1", "known_error": "In our tests on 28 metals, its plasma frequencies missed the measured ones by 13% in the median and were mostly too high, most of all in the magnets Fe and FeSn, at 1.7 and 2.6 times the measured."}, "notes": ["BoltzTraP2 interpolated the bands from 1224 irreducible k-points. The sums over the Fermi surface are at 300 K, without spin–orbit coupling. The plasma frequency is Drude's, unscreened. All electrons are taken to have one mean free path λ, which isn't calculated. Correlations that make electrons heavier are left out.", "The remaining notes are on the crystal's structure and ground state.", "r²SCAN puts the magnetic metals Cr, Fe and Co too low in energy beside many of their compounds, so one that has been made can seem unstable, most of all where that element is among its competing phases."], "structure": {"cell": {"a": 4.04, "b": 3.988, "c": 24.656}, "sites": [["Y", "2a", 0, 0, 0], ["Y", "2a", 0, 0, 0.3688], ["Y", "2b", 0.5, 0, 0.6833], ["Co", "2b", 0.5, 0, 0.5548], ["Co", "2b", 0.5, 0, 0.8142], ["Si", "2a", 0, 0, 0.2033], ["Si", "2a", 0, 0, 0.5946], ["Si", "2a", 0, 0, 0.775], ["Si", "2b", 0.5, 0, 0.0942], ["Si", "2b", 0.5, 0, 0.2749], ["Si", "2b", 0.5, 0, 0.4636], ["Si", "2b", 0.5, 0, 0.9061]], "relaxed_in": "r²SCAN", "starting_structure": "a calculated one, made by putting other elements into a structure from the Materials Project or the Crystallography Open Database and relaxing it with the learned potential PET-OMat"}, "values": {"plasma_frequency_eV": 3.63, "rms_fermi_velocity_1e5_m_per_s": 4.23, "resistivity_times_mean_free_path_1e-16_ohm_m2": 16.7, "lowest_plasma_frequency_eV": 2.06, "highest_plasma_frequency_eV": 4.35, "resistivity_times_mean_free_path_along_best_axis_1e-16_ohm_m2": 11.7, "resistivity_times_mean_free_path_along_worst_axis_1e-16_ohm_m2": 47.3}, "ground_state": {"method": "r²SCAN", "program": "dft", "energy_above_hull_meV_per_atom": 44, "magnetic_order": "none"}, "notes_on_the_results": {"notes": ["The plasma frequency is 4.35 eV along b, 4.04 along a and 2.06 along c, with a root mean square of 3.63. On their own k-mesh, these sums have 0.47 states per eV and atom at the Fermi level.", "The resistivity times λ is 11.7 × 10⁻¹⁶ Ω m² along b, 13.7 along a and 47.3 along c, with a harmonic mean of 16.7."]}, "run_times": {"this_property": ["r²SCAN single point with band energies, 7 runs (12 atoms, 240 k-points): from 13 s (bands at 495 k-points) to 57 s (bands at 239 k-points) on 16 vCPUs, summing to 4.6 min.", "BoltzTraP2, band interpolation and Boltzmann transport, 4 runs (12 atoms): from 3 s (5 bands, 96 irreducible k-points) to 7 s (6 bands, 1,224 irreducible k-points) on 4 vCPUs (Intel Xeon), summing to 17 s.", "Together these used 75 vCPU-minutes."]}}